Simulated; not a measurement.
{"reaction": "Cr(vtms)(CO)5 → Cr(vtms)(CO)4 + CO", "what": "Loss of CO from pentacarbonyl(vinyltrimethylsilane)chromium as a neutral molecule, in the gas", "ligands": {"vtms": "vinyltrimethylsilane", "CO": "carbonyl"}, "about": "Each species is calculated as one uncharged molecule in vacuum, in its lowest form found, whatever its form in a real solid, liquid or vapour. Molecules are chosen to fill series, and some have never been made.", "series": ["Loss of CO from M(vtms)(CO)5 as a neutral molecule, in the gas", "Loss of CO from Cr(CO)5Z (Z neutral) as a neutral molecule, in the gas"], "method": {"program": "The DFT code, in Gaussian basis sets, with all electrons and scalar relativity (X2C).", "structures": "Shapes, conformers and spins were searched with the learned potential OrbMol-v2. The lowest few of each spin were then relaxed in PBE0-D3(BJ), which also gave the harmonic vibrations. That used x2c-TZVPPall on C and H, and the energies' basis on other atoms.", "energies": "Single points on those structures, each with a search for lower electronic states, in x2c-TZVPPall (quadruple zeta from K on) with added diffuse functions, and with no counterpoise correction. Open shells are unrestricted, and so is a singlet where that lowers it. Each species has the spin that is lowest in ωB97M-V, which is the main method. ωB97M(2) is a double hybrid. Its second-order term can fail badly for a partly filled d shell, above all in the first row.", "CCSD(T)": "On restricted Hartree–Fock orbitals, in x2c-TZVPPall, plus MP2's change on going to x2c-QZVPPall with added diffuse functions. Hf to Hg instead have cc-pwCVTZ-PP and cc-pwCVQZ-PP, with core potentials. The valence is correlated, with any shells just under it, and the rest is frozen. It isn't extrapolated to a complete basis.", "thermal_terms": "An ideal gas at 1 bar, of rigid rotors with PBE0-D3(BJ)'s unscaled harmonic vibrations. The entropy of modes under about 100 cm⁻¹ is damped by Grimme's formula. Only one conformer counts, so entropies and free energies of floppy molecules are rough. All the methods share these terms, and the spin–orbit shift.", "charges_and_bond_orders": "Intrinsic charges and spin populations come from the DFT code's own form of intrinsic atomic orbitals, and bond orders are Wiberg–Mayer indices in similar orbitals.", "spin_orbit_coupling": "Only degenerate radicals' first-order lowering is counted, from their PBE0 orbitals, or for a free atom from the DFT code's built-in PBE atom."}, "check_against_measurements": "On 25 measured binding enthalpies of neutral ligands (mostly CO on transition metals, and amines and ethers on group 13), ωB97M-V is off by a mean of 13 kJ/mol (12%), and misses the marks that were set beforehand. Its changes between like molecules are 52% off, and 23 of the 27 clear ones have the right sign. The other methods' mean errors are PBE0-D3(BJ) 14% (a miss), r²SCAN-D4 17% (a miss), ωB97M(2) 27% (a miss), CCSD(T) 9.9% on 18. CCSD(T)'s leaves out 2 cases with a free Cu atom or opposed spins, withheld by a rule made after this check showed that such values can be far off.", "check_of_the_search": "Of 139 random reactions that were searched again, with 2.5 times the effort and other random starts, 0 of 263 species and 2 of 32 saddles came out over 4 kJ/mol lower. The largest fall in a barrier was 41 kJ/mol (13%). The reaction enthalpies moved by a mean of 0.1 kJ/mol (0.04%). That leaves out 1 whose repeat hadn't ended.", "doubts": ["Some of these results are doubtful; see the notes after them."], "products_less_reactants": {"enthalpy_at_298_K_kJ_per_mol": {"ωB97M-V": 113.8, "PBE0-D3(BJ)": 127.0, "r²SCAN-D4": 138.9, "ωB97M(2)": 130.6, "CCSD(T)": 122.2}, "agreement": "The 5 values agree on its sign. They span 25 kJ/mol, or 22% of ωB97M-V's.", "its_parts_kJ_per_mol": {"ωB97M-V electronic energy": 119.6, "spin–orbit shift": 0.0, "PBE0-D3(BJ) zero-point energy": -7.4, "heating to 298 K": 1.6}, "PBE0-D3(BJ)_entropy_at_298_K_J_per_mol_K": 149, "ωB97M-V_Gibbs_energy_at_1_bar_kJ_per_mol": {"298 K": 69, "500 K": 38, "700 K": 7}, "D3(BJ)_dispersion's_part_of_PBE0's_value_kJ_per_mol": 3.7}, "the_broken_bond_in_PBE0-D3(BJ)": {"ligand": "CO", "distances_Å": {"Cr–C": 1.886}, "bond_order": 0.78, "relaxed_force_constant_N_per_m": 230, "ligand's_intrinsic_charge_e": -0.07, "ligand's_Bader_charge_e": -0.22, "electronic_energy_to_part_the_unrelaxed_fragments_kJ_per_mol": 172, "their_relaxation_afterwards_kJ_per_mol": {"the rest": -38, "the ligand": -1}}, "repeat_with_ωB97M-V's_structures": {"reaction": {"enthalpy_at_298_K_kJ_per_mol": {"ωB97M-V": 111.2, "PBE0-D3(BJ)": 128.7, "r²SCAN-D4": 137.3, "ωB97M(2)": 127.7}, "change_from_the_first_kJ_per_mol": {"ωB97M-V electronic energy": -0.2, "zero-point energy": -3.1}}}, "ceilings_on_the_rate": {"method": "A rough ceiling, as no path was searched: the equilibrium constant, times the rate at which the two products would rejoin if every collision of hard spheres 5 Å across did so, and at most kT/h. A barrier to rejoining, a change of spin or the need to line up makes the real rate lower, perhaps by powers of ten. It's the forward rate alone, in the high-pressure limit, so a small molecule at a reactor's pressure can be far slower, and a surface far faster. The rates aren't checked against measurements, and an error of 10 kJ/mol changes one 8-fold at 300 °C. The methods share their entropies, whose error can be tenfold too, and isn't in the spread.", "200 °C": {"log10_of_the_rate_per_s": {"ωB97M-V": 5.2, "PBE0-D3(BJ)": 3.8, "r²SCAN-D4": 2.5, "ωB97M(2)": 3.4, "CCSD(T)": 4.3}, "spread_across_methods_in_powers_of_ten": 2.8, "in_ωB97M-V": {"set_by": "the products' parting", "ΔH_kJ_per_mol": 112, "log10_of_the_prefactor_of_exp(−ΔH/RT)_per_s": 17.6}}, "300 °C": {"log10_of_the_rate_per_s": {"ωB97M-V": 7.4, "PBE0-D3(BJ)": 6.2, "r²SCAN-D4": 5.1, "ωB97M(2)": 5.9, "CCSD(T)": 6.6}, "spread_across_methods_in_powers_of_ten": 2.3, "in_ωB97M-V": {"set_by": "the products' parting", "ΔH_kJ_per_mol": 111, "log10_of_the_prefactor_of_exp(−ΔH/RT)_per_s": 17.5}}, "400 °C": {"log10_of_the_rate_per_s": {"ωB97M-V": 8.9, "PBE0-D3(BJ)": 7.9, "r²SCAN-D4": 7.0, "ωB97M(2)": 7.6, "CCSD(T)": 8.3}, "spread_across_methods_in_powers_of_ten": 1.9, "in_ωB97M-V": {"set_by": "the products' parting", "ΔH_kJ_per_mol": 110, "log10_of_the_prefactor_of_exp(−ΔH/RT)_per_s": 17.4}}}, "species": [{"species": "Cr(vtms)(CO)5", "name": "pentacarbonyl(vinyltrimethylsilane)chromium", "formula": "C10H12CrO5Si", "spin": "singlet", "spins_tried": ["singlet", "triplet", "quintet"], "starts_relaxed": {"by the learned potential": 42, "by DFT, until clearly higher": 4}, "in_PBE0-D3(BJ)": {"bonds_to_the_centre": [{"ligand": "vtms", "count": 1, "binds": "by 2 of its 2 possible donor atoms", "distances_Å": {"Cr–C": [2.297, 2.333]}, "sum_of_those_bonds'_orders": 0.55, "ligand's_intrinsic_charge_e": -0.01}, {"ligand": "CO", "count": 1, "distances_Å": {"Cr–C": 1.844}, "bond_order": 0.92, "relaxed_force_constant_N_per_m": 286, "ligand's_intrinsic_charge_e": -0.06}, {"ligand": "CO", "count": 4, "distances_Å": {"Cr–C": 1.882}, "bond_order": 0.77, "relaxed_force_constant_N_per_m": 254, "ligand's_intrinsic_charge_e": -0.07}], "angles_degrees": {"C–Cr–C": [87, 88, 89, 90, 92, 173, 177], "C–Cr–vtms": [88, 92, 94, 178]}, "centre's_charge_e": {"intrinsic": 0.38, "Bader": 1.16}, "dipole_moment_D": 3.27, "highest_filled_level_eV": -6.72, "orbital_gap_eV": 5.46, "zero_point_energy_kJ_per_mol": 524.5, "entropy_at_298_K_J_per_mol_K": 631, "strongest_harmonic_infrared_bands_[cm⁻¹,km/mol]": [[715, 310], [867, 182], [2066, 1701], [2074, 2624], [2173, 300]], "atoms_Å": "Cr 0.000 0.000 0.000; C -1.232 -0.425 1.891; C -0.970 -1.657 1.326; Si -2.346 -2.753 0.643; C -2.507 -4.134 1.902; C -3.944 -1.781 0.584; C -1.981 -3.510 -1.026; H -2.209 0.028 1.776; H -0.643 -0.045 2.718; H -0.104 -2.183 1.722; H -3.313 -4.817 1.623; H -2.728 -3.740 2.896; H -1.585 -4.717 1.968; H -4.230 -1.427 1.577; H -4.745 -2.433 0.226; H -3.901 -0.923 -0.087; H -1.061 -4.095 -1.012; H -2.800 -4.184 -1.292; H -1.898 -2.766 -1.819; C 0.964 0.898 -1.290; O 1.560 1.458 -2.089; C 0.684 -1.587 -0.746; O 1.161 -2.513 -1.209; C 1.503 0.059 1.138; O 2.427 0.115 1.803; C -1.466 -0.002 -1.186; O -2.296 0.061 -1.965; C -0.532 1.689 0.627; O -0.833 2.729 0.986"}}, {"species": "Cr(vtms)(CO)4", "name": "tetracarbonyl(vinyltrimethylsilane)chromium", "formula": "C9H12CrO4Si", "spin": "singlet", "spins_tried": ["singlet", "triplet", "quintet"], "starts_relaxed": {"by the learned potential": 72, "by DFT, until clearly higher": 5}, "in_PBE0-D3(BJ)": {"bonds_to_the_centre": [{"ligand": "vtms", "count": 1, "binds": "by 2 of its 2 possible donor atoms", "distances_Å": {"Cr–C": [2.245, 2.268]}, "sum_of_those_bonds'_orders": 0.6, "ligand's_intrinsic_charge_e": -0.07}, {"ligand": "CO", "count": 1, "distances_Å": {"Cr–C": 1.846}, "bond_order": 0.96, "relaxed_force_constant_N_per_m": 276, "ligand's_intrinsic_charge_e": -0.09}, {"ligand": "CO", "count": 1, "distances_Å": {"Cr–C": 1.812}, "bond_order": 1.08, "relaxed_force_constant_N_per_m": 308, "ligand's_intrinsic_charge_e": -0.09}, {"ligand": "CO", "count": 2, "distances_Å": {"Cr–C": 1.877}, "bond_order": 0.8, "relaxed_force_constant_N_per_m": 248, "ligand's_intrinsic_charge_e": -0.09}], "angles_degrees": {"C–Cr–C": [85, 86, 92, 167], "C–Cr–vtms": [93, 97, 98, 170]}, "centre's_charge_e": {"intrinsic": 0.43, "Bader": 1.14}, "dipole_moment_D": 4.69, "highest_filled_level_eV": -6.43, "orbital_gap_eV": 4.43, "zero_point_energy_kJ_per_mol": 503.7, "entropy_at_298_K_J_per_mol_K": 582, "strongest_harmonic_infrared_bands_[cm⁻¹,km/mol]": [[938, 209], [2034, 1066], [2051, 1777], [2066, 535], [2141, 544]], "atoms_Å": "Cr 0.000 0.000 0.000; C -0.478 -0.081 2.216; C -0.992 -1.212 1.608; Si 0.085 -2.740 1.532; C -0.635 -4.073 0.442; C 1.716 -2.090 0.841; C 0.382 -3.430 3.245; H -1.108 0.761 2.483; H 0.468 -0.125 2.744; H -2.059 -1.246 1.412; H -0.706 -3.777 -0.604; H -0.012 -4.969 0.498; H -1.636 -4.347 0.782; H 2.315 -1.588 1.602; H 2.311 -2.915 0.441; H 1.630 -1.399 -0.023; H 0.769 -2.663 3.919; H -0.544 -3.817 3.675; H 1.105 -4.249 3.215; C 0.880 0.360 -1.582; O 1.410 0.601 -2.567; C -1.224 1.300 -0.311; O -2.008 2.118 -0.492; C 1.067 1.352 0.745; O 1.673 2.233 1.145; C -1.103 -1.085 -1.059; O -1.817 -1.631 -1.764"}}, {"species": "CO", "name": "carbon monoxide", "formula": "CO", "smiles": "[C-]#[O+]", "spin": "singlet"}], "notes_on_the_results": {"doubts": ["The DFT code warned of Cr(vtms)(CO)5 in CCSD(T) (failed full ci check), so that method's value is less sure."]}, "run_times": ["search over shapes, conformers and spins, with the learned potential OrbMol-v2, 3 runs (2 to 29 atoms): 11 to 519 s each on 4 vCPUs (AMD EPYC, Intel Xeon).", "PBE0-D3(BJ) relaxations and vibrations, in the DFT code, 2 runs (27 to 29 atoms): 2,293 to 2,767 s each on 16 vCPUs (AMD EPYC).", "single points in four functionals, with PBE0's charges and bond orders, in the DFT code, 4 runs (27 to 29 atoms): 359 to 861 s each on 16 vCPUs (AMD EPYC, Intel Xeon).", "PBE0-D3(BJ) relaxations and vibrations, in the DFT code (2 atoms): 6 s on 4 vCPUs (AMD EPYC).", "single points in four functionals, with PBE0's charges and bond orders, in the DFT code, 2 runs (2 atoms): 9 to 10 s each on 4 vCPUs (AMD EPYC).", "CCSD(T) in a triple-zeta basis, and MP2 in a quadruple-zeta one, in the DFT code, 2 runs (27 to 29 atoms): 105 to 108 s each on one H200.", "CCSD(T) in a triple-zeta basis, and MP2 in a quadruple-zeta one, in the DFT code (2 atoms): 3 s on 4 vCPUs (AMD EPYC).", "PBE0-D3(BJ) single points of the two unrelaxed fragments, in the DFT code (27 atoms): 111 s on 8 vCPUs (AMD EPYC).", "ωB97M-V relaxation and vibrations, in the DFT code, 2 runs (27 to 29 atoms): 383 to 898 s each on 32 vCPUs (AMD EPYC, Intel Xeon).", "ωB97M-V relaxation and vibrations, in the DFT code (2 atoms): 14 s on 4 vCPUs (AMD EPYC)."]}